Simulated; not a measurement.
{"formula": "La3Ga2AlO9", "space_group": "P-3m1", "property": "Bader charges", "method": {"name": "r²SCAN, with Bader's analysis of the density", "program": "our DFT code", "known_error": "In our tests on over 100 crystals, our DFT code's and VASP's mean charges of an element differed by 0.01 e in the median, and by about 0.3 e at most, in perchlorates, where our DFT code's match a calculation with all the electrons."}, "notes": ["Sites are numbered by element in the order of the structure's list, and are given only where an element's atoms differ by 0.05 e or more.", "A Bader charge is not an oxidation state: in a salt it's usually smaller, and in an alloy it also counts how the atoms share the space.", "Our own script averages the atoms' charges, and gives any maximum of the density on a bond between two like atoms of a non-metal or metalloid to those atoms.", "The remaining notes are on the crystal's structure and ground state.", "The gap in r²SCAN is typically 20 to 30% too narrow, by our tests."], "structure": {"cell": {"a": 5.44, "c": 6.664}, "sites": [["La", "1a", 0, 0, 0], ["La", "2d", "1/3", "2/3", 0.3326], ["Ga", "2d", "1/3", "2/3", 0.8289], ["Al", "1b", 0, 0, 0.5], ["O", "3e", 0.5, 0, 0], ["O", "6i", 0.1635, 0.8365, 0.6626]], "relaxed_in": "r²SCAN", "starting_structure": "a calculated one from the Alexandria database"}, "values": {"mean_charges_e": {"La": 2.17, "Ga": 2.03, "Al": 2.6, "O": -1.46}, "charges_of_unlike_sites_e": {"O1": -1.4, "O2": -1.49}, "mean_basin_volumes_Å3": {"La": 17.2, "Ga": 6.3, "Al": 3.0, "O": 11.5}}, "ground_state": {"method": "r²SCAN", "program": "our DFT code", "energy_above_hull_meV_per_atom": 27, "magnetic_order": "none"}, "run_times": {"this_property": ["Our DFT code, r²SCAN single point with Bader charges (15 atoms, 288 k-points): 18 s on 4 vCPUs (AMD EPYC)."]}}